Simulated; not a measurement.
{"formula": "CaFe2Ge2", "space_group": "C2/m", "property": "magnetic ground state among collinear orders", "method": {"name": "r²SCAN", "program": "dft", "known_error": "On metals of V to Ni other than oxides and halides in our tests, it told rightly whether a magnet has a net moment or is an antiferromagnet in 82 of 96, made strong magnets' net moments 14% too large on average, and gave moments to 13 of 22 that have no magnetic order. Its competing phases and elements may have used any of our builds. Put on one zero, their energies agreed within 0.13 meV per atom in nine of ten, but about one magnetic run in fifty ended in another state."}, "notes": ["The moments are spins alone, and a site's is that within a sphere whose radius is about 0.4 of its atom's shortest bond.", "r²SCAN puts the magnetic metals Cr, Fe and Co too low in energy beside many of their compounds, so one that has been made can seem unstable, most of all where that element is among its competing phases.", "Plain r²SCAN's moments in the antiferromagnetic metals that we tested were about right where the measured ones are large, but 1 to 2 μB too high where those are about 2 μB or less. Plain r²SCAN also gives moments, small or large, to many metals that have no magnetic order."], "caution": "Some of these results are doubtful; see the notes after them.", "values": {"magnetic_order": "antiferromagnetic", "kind_of_order_is_decided_in_this_method": true, "net_moment_μB_per_formula_unit": 0.0, "site_moments_μB": {"Fe": [2.68, -2.68]}, "list_of_orders": [{"order": "parallel spins", "energy_meV_per_magnetic_atom": 0}, {"order": "spins opposed in none of the Fe–Fe pairs at 2.78 Å, none at 3.93 Å and all at 5.49 Å", "energy_meV_per_magnetic_atom": 4.6}, {"order": "the ground state's order (spins opposed in half of the Fe–Fe pairs at 2.78 Å, half at 3.93 Å and half at 5.49 Å)", "energy_meV_per_magnetic_atom": 9.2}, {"order": "spins opposed in half of the Fe–Fe pairs at 2.78 Å, half at 3.93 Å and none at 5.49 Å", "energy_meV_per_magnetic_atom": 13.1}, {"order": "spins opposed in all of the Fe–Fe pairs at 2.78 Å, none at 3.93 Å and none at 5.49 Å", "energy_meV_per_magnetic_atom": 94}]}, "structure": {"cell": {"a": 11.473, "b": 3.95, "c": 3.989, "beta": 108.41}, "sites": [["Ca", "2a", 0, 0, 0], ["Fe", "4i", 0.2499, 0, 0.7776], ["Ge", "4i", 0.3804, 0, 0.3991]], "relaxed_in": "r²SCAN", "starting_structure": "a calculated one from the Open Quantum Materials Database"}, "ground_state": {"method": "r²SCAN", "program": "dft", "energy_above_hull_meV_per_atom": 48}, "notes_on_the_results": {"notes": ["By their coarse meshes of k-points, the list's energies can be several meV off.", "The crystal's relaxation began in space group I4/mmm with 5 atoms in the primitive cell, and didn't keep that symmetry.", "Spins are parallel out to 2.65 Å, and opposed in all of the Fe–Fe pairs at 2.97 Å and in none at 3.95 Å. The spins form (001) layers 1.7 to 2.1 Å apart, two up and two down. In the usual tetragonal axes of the undistorted crystal, they are (101) layers.", "This is the lowest state found from 11 collinear starts. The list's distances and energies, per Fe, are from rougher runs with fewer k-points, on the structure relaxed from parallel spins. With the two compared states relaxed and with the full k-points, this state lies 41 meV per Fe below parallel spins. The list leaves out further states, from +16.6 up.", "By our own fit to the orders' energies, the couplings compete. So a non-collinear order, which this search leaves out, may be lower.", "This order ends lower than in the list, after a relaxation that strains the crystal by up to 2.3% and shifts atoms by up to 0.11 Å."]}}